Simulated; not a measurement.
{"formula": "Sm3Co4Ge13", "space_group": "Pm-3n", "property": "electric field gradients and quadrupole couplings", "method": {"name": "r²SCAN", "program": "our DFT code", "known_error": "In our tests on 74 crystals, 83 quadrupole couplings of various elements lay typically 10% from the measured ones, and within 25% four times in five, though small ones can be far off."}, "notes": ["The gradients are for atoms at rest. Vzz is the tensor's principal value of largest size. A coupling is the size of eQVzz/h, for the isotope's tabulated quadrupole moment Q (Stone, IAEA, INDC(NDS)-0833, 2021). A site's number counts its element's sites in the structure's order.", "In our tests on five metals of lanthanides with 4f in the core, each relaxed in both codes, our DFT code's and VASP's gradients at atoms other than the lanthanide and Pt differed by up to a quarter, and small ones and their asymmetries by more.", "Any hyperfine field from the 4f moments of Sm is left out.", "The remaining notes are on the crystal's structure and ground state.", "Sm is calculated as trivalent, with its 4f electrons held in the core, so their moment and levels are left out. Its PAW file is pslibrary's, regenerated with an added f projector that was set by agreement with VASP.", "r²SCAN puts the magnetic metals Cr, Fe and Co too low in energy beside many of their compounds, so one that has been made can seem unstable, most of all where that element is among its competing phases."], "structure": {"cell": {"a": 8.789}, "sites": [["Sm", "6c", 0.25, 0, 0.5], ["Co", "8e", 0.25, 0.25, 0.25], ["Ge", "2a", 0, 0, 0], ["Ge", "24k", 0, 0.1531, 0.3006]], "relaxed_in": "r²SCAN", "starting_structure": "a calculated one from the Materials Project"}, "values": {"sites": {"Sm": {"Vzz_1e21_V_per_m2": null}, "Co": {"Vzz_1e21_V_per_m2": 2.7, "asymmetry": 0.0, "Vzz_axis": "along ⟨111⟩", "isotope": "59Co", "quadrupole_coupling_size_MHz": 27.5, "highest_NQR_line_MHz": 5.89}, "Ge1": {"Vzz_1e21_V_per_m2": 0.0}, "Ge2": {"Vzz_1e21_V_per_m2": 14.7, "asymmetry": 0.58, "isotope": "73Ge", "quadrupole_coupling_size_MHz": 69.9, "highest_NQR_line_MHz": 11.3}}}, "ground_state": {"method": "r²SCAN", "program": "our DFT code", "energy_above_hull_meV_per_atom": 84, "magnetic_order_without_4f_moments": "none"}, "notes_on_the_results": {"notes": ["In 10²¹ V/m², Vzz comes out as +11.4 (asymmetry 0.00) at Sm. That isn't given as a value, since the 4f electrons are frozen as a round shell, which leaves out their own gradient.", "Among the atoms of Co, Vzz lies along 4 different directions.", "By Löwdin's projections, Co's d orbitals hold 8.00 electrons, and dxy + dx²−y² − (dxz + dyz)/2 − dz² is +0.10, with z along the axis of Vzz. These counts move charge from anions to cations, so they compare only between sites with like neighbours, and to about 0.03 electron. A positive imbalance makes Vzz more positive, but uneven p orbitals, which aren't counted, often outweigh it.", "At Ge2, a coarser mesh of k-points may change the gradient by up to a quarter, or by 0.04 × 10²¹ V/m² where it is small."]}, "run_times": {"this_property": ["Our DFT code, r²SCAN single point with electric field gradients, 2 runs (40 atoms): 28 s (5×5×5 k-mesh) and 59 s (256 k-points) on 16 vCPUs (Intel Xeon).", "Our DFT code, r²SCAN single point (40 atoms, 128 k-points): 63 s on 16 vCPUs (Intel Xeon).", "Together these used 40 vCPU-minutes."]}}